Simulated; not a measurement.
{"molecule": "Hf(allyl)(NMe2)3", "what": "The cross section and rate for the ionisation of (allyl)tris(dimethylamido)hafnium by electrons, with its polarisability, in the gas", "formula": "C9H23HfN3", "ligands": {"allyl": "allyl", "NMe2": "dimethylamido"}, "about": "Each species is calculated as one molecule in vacuum, in its lowest form found. Molecules are chosen to fill series, and some have never been made.", "series": ["The ions of Hf(NMe2)3X, in the gas"], "method": {"structure": "The lowest form found of the neutral, a singlet, from starts that the learned potential OrbMol-v2 proposed. It was relaxed in ωB97X-D3(BJ), in PySCF.", "cross_section": "The binary-encounter-Bethe (BEB) model of Kim and Rudd (Phys. Rev. A 50, 3954), a formula with no fitted constant, on the binding and kinetic energies of Hartree–Fock orbitals from PySCF 2.15.1. Those are in def2-TZVP. The level with the largest share (59%) of the orbital that ωB97X-D3(BJ)'s ion lacks is moved to ωB97M-V's vertical ionisation energy, as is any that lies above that, and the others keep Hartree–Fock's energies, which are often too deep. The rates depend strongly on those levels, so they're rougher than the peak. It's the total over all the ions that a collision gives, but leaves out excitation followed by autoionisation. Orbitals of like energies are listed together. Atoms beyond Ne have that basis uncontracted, and SBKJC core potentials, after Huo and Kim (Chem. Phys. Lett. 319, 576). Ionisation from those cores is left out.", "on_G₀W₀'s_levels": "The same sum, on ωB97X-D3(BJ)'s orbitals in that basis, with their binding energies from PySCF's G₀W₀ (density-fitted, by analytic continuation), and with no level moved. Each estimates a band of the photoelectron spectrum, without spin–orbit coupling, though beyond about 20 eV a real band often breaks up into satellites. Levels that DFT puts deeper than 40 eV only keep DFT's energies, and are marked so. A level's make-up is Löwdin's, in the free atoms' orbitals.", "dipole_and_polarisability": "ωB97M-V without its VV10 term, in PySCF, with all electrons in x2c-TZVPPall and diffuse functions. The polarisability is the electronic part alone, from the dipole in small static fields."}, "checks_against_measurements": ["On 1 measured peak cross section of a transition metal's compound, BEB on Hartree–Fock's levels is off by 0.30 Å² (2.0%), but that is too few to judge. BEB on G₀W₀'s levels is off by 9.7%.", "The rates, and the cross sections away from the peak, aren't checked.", "On 23 measured first photoelectron bands of transition metals' compounds (mostly closed shells), G₀W₀ is off by a mean of 0.25 eV (2.6%) and at most 0.7 eV, which passes the limit of 5% that was set beforehand. Their deeper levels aren't checked.", "On 16 measured polarisabilities (of hydrides, halides, three metallocenes and OsO4), ωB97M-V is off by a mean of 0.31 Å³ (3.6%), which passes the limit of 6% that was set beforehand, as do its trends. It had no case like this one, so this counts as unchecked."], "vertical_ionisation_energy_eV": {"ωB97M-V": 7.27, "PBE0-D3(BJ)": 6.87, "r²SCAN-D4": 6.65, "B2GP-PLYP-D3(BJ)": 7.24}, "Hartree–Fock_orbitals_[binding_eV,kinetic_eV,electrons]": [[8.3, 35.5, 2, "moved to the ionisation energy"], [8.7, 36.0, 2], [9.3, 38.6, 4], [11.8, 38.7, 2], [12.1, 41.6, 2], [12.3, 41.4, 2], [12.7, 30.6, 2], [13.5, 33.7, 4], [13.8, 33.0, 2], [14.2, 28.3, 6], [14.5, 28.8, 4], [15.9, 33.4, 6], [16.3, 28.9, 6], [16.7, 27.2, 6], [17.2, 27.6, 2], [17.8, 27.1, 2], [20.7, 31.8, 2], [22.1, 39.6, 6], [24.9, 37.7, 2], [25.5, 36.6, 6], [29.4, 39.6, 2], [31.6, 46.9, 6], [44.1, 42.8, 6], [80.6, 33.1, 2], [305.8, 436.0, 18], [422.0, 601.9, 6]], "BEB_cross_section_Å²": {"8 eV": 0.191, "10 eV": 1.13, "12 eV": 2.53, "15 eV": 5.53, "20 eV": 12.8, "30 eV": 23.7, "50 eV": 33.0, "70 eV": 35.0, "100 eV": 34.2, "200 eV": 27.2, "500 eV": 16.0, "1000 eV": 9.67}, "its_peak": {"eV": 74, "Å²": 35.1}, "BEB_rate_coefficient_for_Maxwellian_electrons_m³_per_s": {"kT = 2 eV": {"value": 1.5e-15, "with_the_methods'_highest_and_lowest_ionisation_energies": [1.5e-15, 1.9e-15]}, "kT = 3 eV": {"value": 9e-15, "with_the_methods'_highest_and_lowest_ionisation_energies": [9e-15, 1e-14]}, "kT = 5 eV": {"value": 5e-14, "with_the_methods'_highest_and_lowest_ionisation_energies": [5e-14, 5.3e-14]}, "kT = 10 eV": {"value": 2.4e-13, "with_the_methods'_highest_and_lowest_ionisation_energies": [2.4e-13, 2.5e-13]}}, "on_G₀W₀'s_levels": {"G₀W₀_levels_[binding_eV,kinetic_eV,electrons,make-up]": [[7.4, 41.9, 2, "65% N 2p"], [8.0, 33.3, 2, "61% C 2p"], [8.2, 39.9, 2, "65% N 2p"], [8.4, 37.8, 2, "52% N 2p"], [10.7, 42.2, 4, "42% N 2p, 25% C 2p"], [11.1, 43.0, 2, "43% N 2p, 20% C 2p"], [11.6, 30.7, 2, "70% C 2p"], [12.6, 34.0, 4, "52% C 2p, 34% H 1s"], [12.9, 31.5, 4, "57% C 2p, 32% H 1s"], [13.1, 31.8, 2, "64% C 2p, 33% H 1s"], [13.4, 28.3, 4, "60% C 2p, 38% H 1s"], [13.7, 28.0, 2, "59% C 2p, 38% H 1s"], [14.6, 33.9, 6, "55% C 2p, 21% H 1s"], [15.0, 29.7, 6, "51% C 2p, 24% H 1s"], [15.3, 27.5, 6, "51% C 2p, 25% H 1s"], [15.7, 27.6, 2, "48% C 2p, 22% H 1s"], [16.1, 27.5, 2, "63% C 2p, 27% H 1s"], [18.4, 32.3, 2, "37% C 2p, 33% H 1s"], [19.5, 40.7, 6, "32% H 1s, 23% C 2p"], [21.4, 38.6, 2, "47% C 2s, 24% C 2p"], [22.5, 37.8, 6, "47% C 2s, 31% H 1s"], [24.9, 40.3, 2, "66% C 2s"], [26.7, 47.5, 6, "40% N 2s, 27% C 2s"], [39.1, 42.8, 4, "96% Hf 5p"], [40.0, 42.7, 2, "96% Hf 5p", "DFT's"], [72.1, 33.5, 2, "96% Hf 5s", "DFT's"], [279.8, 435.5, 18, "99% C 1s", "DFT's"], [391.1, 601.4, 6, "100% N 1s", "DFT's"]], "BEB_cross_section_Å²": {"8 eV": 0.122, "10 eV": 1.65, "12 eV": 3.55, "15 eV": 7.69, "20 eV": 16.6, "30 eV": 29.1, "50 eV": 38.8, "70 eV": 40.6, "100 eV": 39.1, "200 eV": 30.7, "500 eV": 17.9, "1000 eV": 10.8}, "its_peak": {"eV": 71, "Å²": 40.6}, "BEB_rate_coefficient_for_Maxwellian_electrons_m³_per_s": {"kT = 2 eV": 2e-15, "kT = 3 eV": 1.2e-14, "kT = 5 eV": 6.5e-14, "kT = 10 eV": 3e-13}, "agreement": "Its first level, at 7.45 eV, is 2% above ωB97M-V's vertical ionisation energy. Its peak is 16% above that on Hartree–Fock's levels, and its rate at kT = 3 eV is 36% above theirs."}, "in_ωB97M-V": {"dipole_moment_D": 0.24, "mean_polarisability_Å³": 27.5}, "atoms_in_ωB97X-D3(BJ)_Å": "Hf 0.000 0.000 0.000; C -0.316 -2.286 0.273; C 0.434 -2.323 -0.961; C 1.683 -1.790 -1.112; H 0.266 -2.481 1.187; H -1.298 -2.768 0.278; H -0.116 -2.575 -1.880; H 2.302 -1.555 -0.236; H 2.160 -1.706 -2.090; C 1.101 0.165 2.755; N 1.317 0.644 1.403; C 2.441 1.546 1.281; H 0.937 0.998 3.467; H 1.955 -0.433 3.130; H 0.203 -0.478 2.799; H 3.392 1.061 1.577; H 2.547 1.881 0.237; H 2.318 2.445 1.917; C -2.217 1.536 1.738; N -1.812 0.727 0.615; C -2.905 0.395 -0.274; H -1.350 1.770 2.375; H -2.973 1.027 2.371; H -2.662 2.500 1.414; H -2.540 -0.199 -1.134; H -3.394 1.296 -0.695; H -3.687 -0.212 0.226; C 0.100 2.454 -1.586; N 0.303 1.025 -1.759; C 0.572 0.694 -3.138; H 0.993 3.036 -1.888; H -0.760 2.830 -2.177; H -0.105 2.698 -0.528; H 1.525 1.136 -3.495; H 0.638 -0.395 -3.276; H -0.228 1.067 -3.810", "run_times": ["ωB97X-D3(BJ) relaxations of a neutral species, with its vibrations, and its single points in four functionals and with spin–orbit coupling, and its ions at that structure, its Hartree–Fock orbitals and its dipole in small fields, in PySCF (36 atoms): 4,232 s on 16 vCPUs (AMD EPYC).", "ωB97X-D3(BJ) single points of a neutral and its cation, with the neutral's Hartree–Fock orbitals and G0W0 levels, in PySCF (36 atoms): 692 s on 32 vCPUs (AMD EPYC)."]}